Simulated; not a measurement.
{"formula": "PdGeF6", "space_group": "P-31c", "property": "magnetic ground state among collinear orders", "method": {"name": "r²SCAN", "program": "dft", "known_error": "On insulators without a U in our tests, it told rightly whether a magnet has a net moment or is an antiferromagnet in 124 of 135, missed measured ordered moments by 0.4 μB on average, and gave an order to 9 of 22 that really have none. Its competing phases and elements may have used any of our builds. Put on one zero, their energies agreed within 0.13 meV per atom in nine of ten, but about one magnetic run in fifty ended in another state."}, "notes": ["The moments are spins alone, and a site's is that within a sphere whose radius is about 0.4 of its atom's shortest bond."], "caution": "Some of these results are doubtful; see the notes after them.", "values": {"magnetic_order": "antiferromagnetic", "kind_of_order_is_decided_in_this_method": true, "net_moment_μB_per_formula_unit": 0.0, "site_moments_μB": {"Pd": [1.48, -1.48], "F": [0.05, -0.05]}, "list_of_orders": [{"order": "the ground state's order (spins opposed in none of the Pd–Pd pairs at 4.91 Å and all at 5.44 Å)", "energy_meV_per_magnetic_atom": -3.0}, {"order": "spins opposed in 2/3 of the Pd–Pd pairs at 4.91 Å and 2/3 at 5.44 Å", "energy_meV_per_magnetic_atom": -1.8}, {"order": "spins opposed in none of the Pd–Pd pairs at 4.91 Å and half at 5.44 Å", "energy_meV_per_magnetic_atom": -1.5}, {"order": "spins opposed in 2/3 of the Pd–Pd pairs at 4.91 Å and half at 5.44 Å", "energy_meV_per_magnetic_atom": -1.3}, {"order": "parallel spins", "energy_meV_per_magnetic_atom": 0}]}, "structure": {"cell": {"a": 4.915, "c": 9.289}, "sites": [["Pd", "2c", "1/3", "2/3", 0.25], ["Ge", "2b", 0, 0, 0], ["F", "12i", 0.0129, 0.3063, 0.6121]], "relaxed_in": "r²SCAN", "starting_structure": "a calculated one from the Alexandria database"}, "ground_state": {"method": "r²SCAN", "program": "dft", "energy_above_hull_meV_per_atom": 10}, "notes_on_the_results": {"notes": ["By their coarse meshes of k-points, the list's energies can be several meV off.", "The crystal lies 10 meV per atom above another structure of this formula, one from Alexandria in space group R-3.", "Spins are parallel out to 4.91 Å, and opposed in all of the Pd–Pd pairs at 5.44 Å and in all at 7.33 Å. The spins form alternating (001) layers, 4.6 Å apart.", "This is the lowest state found from seven collinear starts. The list's distances and energies, per Pd, are from rougher runs with fewer k-points, on the structure relaxed from parallel spins. With the full k-points, and relaxed only where that promised a gain, this state lies 3.0 meV per Pd below parallel spins. Relaxing this order promised next to no gain, so its structure is the one to which the parallel start relaxed. The list leaves out further states, from −0.8 up.", "Without a U, the gap in r²SCAN of a compound with moments on an open d shell can be several times too narrow."]}}